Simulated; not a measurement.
{"formula": "Ca2CoIn8", "space_group": "P4/mmm", "property": "electric field gradients and quadrupole couplings", "method": {"name": "r²SCAN", "program": "dft", "known_error": "In our tests on 74 crystals, none a known magnet or with a U, 83 quadrupole couplings lay typically 10% from the measured ones, but small ones can be far off, and in four salts with nearly degenerate d orbitals Fe's Mössbauer splittings were mostly 1.6 to 3 times too large."}, "notes": ["The gradients are for atoms at rest. Vzz is the tensor's principal value of largest size. A coupling is the size of eQVzz/h, for the isotope's tabulated quadrupole moment Q (Stone, IAEA, INDC(NDS)-0833, 2021). A site's number counts its element's sites in the structure's order.", "Spin–orbit coupling is left out, which can move the gradients at and beside In. In our tests it moved some heavy elements' by next to nothing, and Bi's in Bi₂Se₃ by over half.", "The gradients are those of the magnetic state, whose order, uneven filling of the orbitals or slight distortion can give a site a gradient or an asymmetry that the structure's symmetry forbids. Where it makes a site's atoms differ, the largest is given. An NQR line leaves out the hyperfine field of that order, which would split it.", "The remaining notes are on the crystal's structure and ground state.", "r²SCAN puts the magnetic metals Cr, Fe and Co too low in energy beside many of their compounds, so one that has been made can seem unstable, most of all where that element is among its competing phases.", "r²SCAN can give a metal moments that are too large, or that the real one lacks, and can choose the wrong order."], "caution": "Some of these results are doubtful; see the notes after them.", "structure": {"cell": {"a": 4.6, "c": 12.246}, "sites": [["Ca", "2g", 0, 0, 0.3049], ["Co", "1a", 0, 0, 0], ["In", "2e", 0, 0.5, 0.5], ["In", "2h", 0.5, 0.5, 0.3055], ["In", "4i", 0, 0.5, 0.1176]], "relaxed_in": "r²SCAN", "starting_structure": "a calculated one, made by putting other elements into a structure from the Materials Project or the Crystallography Open Database and relaxing it with the learned potential PET-OMat"}, "values": {"sites": {"Ca": {"Vzz_1e21_V_per_m2": 0.37, "asymmetry": 0.0, "isotope": "43Ca", "quadrupole_coupling_size_MHz": 0.366, "highest_NQR_line_MHz": 0.078}, "Co": {"Vzz_1e21_V_per_m2": -0.27, "asymmetry": 0.0, "isotope": "59Co", "quadrupole_coupling_size_MHz": 2.71, "highest_NQR_line_MHz": 0.582}, "In1": {"Vzz_1e21_V_per_m2": 5.95, "asymmetry": 0.17, "Vzz_axis": "at right angles to c", "isotope": "115In", "quadrupole_coupling_size_MHz": 111, "highest_NQR_line_MHz": 18.5}, "In2": {"Vzz_1e21_V_per_m2": 6.34, "asymmetry": 0.0, "Vzz_axis": "along c", "isotope": "115In", "quadrupole_coupling_size_MHz": 118, "highest_NQR_line_MHz": 19.7}, "In3": {"Vzz_1e21_V_per_m2": 17.1, "asymmetry": 0.54, "Vzz_axis": "at right angles to c", "isotope": "115In", "quadrupole_coupling_size_MHz": 319, "highest_NQR_line_MHz": 51.9}}}, "ground_state": {"method": "r²SCAN", "program": "dft", "energy_above_hull_meV_per_atom": 33, "magnetic_order": "antiferromagnetic"}, "notes_on_the_results": {"notes": ["By Löwdin's projections, In1's p orbital along the axis of Vzz holds 0.58 electrons, and the two across it 0.70 each on average; In2's p orbital along the axis of Vzz holds 0.61 electrons, and the two across it 0.72 each on average; In3's p orbital along the axis of Vzz holds 0.53 electrons, and the two across it 0.76 each on average. These counts move charge from anions to cations, so they compare only between sites with like neighbours, and to about 0.03 electron. In our tests such counts followed large changes of a gradient, but not always those of about 10%.", "At Ca and Co, a coarser mesh of k-points may change the gradient by up to a quarter, or by 0.04 × 10²¹ V/m² where it is small."]}, "run_times": {"this_property": ["r²SCAN single point with electric field gradients, 2 runs (22 atoms, spin-polarised): 31 s (192 k-points) and 65 s (384 k-points) on 16 vCPUs (AMD EPYC).", "r²SCAN single point (22 atoms, 192 k-points, spin-polarised): 66 s on 16 vCPUs (AMD EPYC).", "Together these used 43 vCPU-minutes."]}}